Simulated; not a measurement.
{"material": "an amorphous solid of 48.8% N, 51.2% Si by atoms, at 3.1 g/cm³", "nominal_atomic_percent": {"N": 48.8, "Si": 51.2}, "how_its_cells_were_made": "Learned potentials (NEPs) cooled 6 melts of about 98 atoms (starting temperature 3600 to 4400 K) at 25 to 430 K/ps, at the stated density. Of several coolings of each, the amorphous one of lowest energy was annealed by the learned potential PET-MAD. The amorphous ones were 4 from NEP89 and 2 from the NEP fitted to PBEsol. VASP, in r²SCAN+rVV10 without spin, then relaxed each glass's atoms at 0 K. Springs hindered gas molecules from forming while it was hot. The density is an input. So fast a quench leaves far more dangling bonds than a real film has, and the composition may really crystallise or unmix.", "cell": "Number 3 of 6. One cell's values scatter about the glass's.", "atoms_in_the_cell": {"N": 48, "Si": 50}, "structure": {"method": "A learned potential's quench, last relaxed in r²SCAN+rVV10 by our DFT code.", "cubic_cell_side_angstrom": 10.361, "positions_angstrom": {"N": [[6.9, 0.24, 3.67], [8.53, 4.35, 4.12], [10.09, 6.07, 5.48], [3.4, 4.05, 4.36], [9.41, 9.83, 4.8], [3.35, 3.55, 1.36], [7.54, 2.35, 8.91], [7.0, 6.86, 0.67], [4.18, 6.15, 1.38], [7.51, 1.48, 6.33], [5.2, 8.0, 3.5], [9.85, 0.96, 10.0], [5.26, 3.0, 7.67], [4.83, 1.39, 2.28], [0.59, 4.93, 8.1], [3.07, 4.79, 6.97], [5.89, 4.14, 2.71], [0.72, 9.03, 0.31], [5.91, 4.14, 0.02], [3.18, 8.41, 1.44], [8.79, 3.99, 6.79], [2.52, 0.87, 0.89], [9.96, 9.87, 7.64], [2.38, 1.8, 3.57], [1.76, 7.22, 7.45], [8.69, 5.1, 9.83], [9.11, 10.08, 1.99], [9.31, 7.2, 7.82], [4.83, 0.44, 6.94], [2.84, 5.49, 9.62], [8.29, 9.05, 9.76], [5.38, 5.19, 5.22], [7.35, 9.09, 6.95], [4.02, 10.21, 4.39], [4.96, 1.36, 9.92], [0.75, 4.18, 0.82], [2.81, 2.91, 9.14], [2.15, 0.47, 8.49], [1.68, 10.33, 5.72], [10.13, 2.18, 7.69], [3.53, 8.07, 9.28], [0.67, 3.33, 5.3], [1.36, 9.74, 2.99], [8.88, 1.8, 3.74], [5.46, 2.29, 4.85], [7.36, 1.57, 1.08], [2.92, 2.16, 6.41], [6.22, 9.49, 1.36]], "Si": [[8.41, 2.46, 7.44], [8.65, 8.8, 8.09], [8.57, 5.18, 5.61], [2.69, 7.15, 4.52], [9.84, 3.2, 3.97], [4.47, 8.63, 4.95], [0.71, 7.23, 0.35], [5.76, 1.83, 6.49], [2.97, 0.46, 6.88], [3.91, 7.36, 2.57], [6.64, 8.81, 3.01], [5.78, 0.77, 0.98], [5.13, 3.85, 4.22], [7.6, 4.65, 2.7], [9.86, 6.04, 9.0], [0.2, 9.5, 6.06], [2.0, 9.61, 1.36], [7.7, 6.87, 2.26], [9.3, 4.07, 0.73], [0.93, 4.29, 2.55], [8.19, 0.73, 4.93], [0.21, 7.29, 6.6], [2.87, 8.49, 7.78], [5.81, 6.04, 8.11], [5.89, 2.77, 9.28], [2.32, 2.86, 4.94], [2.35, 4.05, 0.0], [5.6, 9.28, 7.1], [8.55, 2.08, 10.28], [8.09, 0.97, 2.48], [9.56, 9.8, 0.34], [4.84, 4.53, 1.36], [0.7, 6.13, 4.04], [3.16, 1.29, 9.7], [6.77, 8.48, 0.08], [5.24, 0.95, 3.84], [3.67, 5.36, 5.46], [10.06, 9.31, 3.21], [0.11, 3.69, 6.97], [3.03, 6.98, 0.25], [3.53, 3.26, 7.58], [5.21, 8.04, 8.89], [7.02, 8.24, 5.41], [2.14, 5.66, 8.08], [0.36, 0.81, 8.51], [2.32, 0.16, 4.15], [3.22, 1.96, 2.05], [9.94, 7.14, 2.38], [7.01, 5.52, 9.9], [6.57, 6.11, 6.03]]}}, "density": {"method": "It's an input.", "g_per_cm3": 3.1}, "pressure": {"method": "The static pressure at that density, in r²SCAN+rVV10 by our DFT code.", "known_error": "It was within 1.5 GPa of VASP's in 19 films. It depends on the quench, and isn't a prediction of a deposited film's stress.", "gpa": 4.6}, "thermal_conductivity": {"method": "Calculated by the harmonic theory of Allen and Feldman, in r²SCAN+rVV10 without spin, by our plane-wave PAW DFT code. That relaxed the cell's atoms again at its volume, to 0.003 eV/Å, and found its force constants by perturbation theory, at 500 eV and the k-point (¼, ¼, ¼). They were interpolated to 4×4×4 wavevectors. The long-ranged forces of the Born charges are left out in this cell, where the filled and empty levels at that k-point, which may be a defect's, lie within 0.5 eV, and the levels there are smeared by 0.05 eV. A mode's diffusivity sums its couplings to the others by the heat flux, and we gave that sum's delta function a Gaussian's standard deviation of 1.7 meV, which is four spacings of the lower half of the modes. The modes have Bose–Einstein statistics, and the structure is frozen at every temperature. Anharmonicity, the long free paths of sound waves, any electrons' heat and a film's interfaces are left out.", "known_error": "It failed its check, and can read far too low. For 17 films of silicon nitride, silicon and carbon at room temperature, it gave a median 0.7 of the measured value, and 0.4 to 1.0 for eight in ten. It told them apart no better than one constant does. Hydrogenated silicon came out at a third of the measured value, and a bulk diamond-like carbon at under a tenth. Three carbon films read 0.8 to 1.5 at room temperature, and 0.4 to 0.9 at 100 K.", "cautions": ["Some of these results are doubtful; see the notes after them."], "at_300_k_w_per_m_k": 1.34, "along_x_y_and_z_at_300_k_w_per_m_k": [1.36, 1.21, 1.47], "by_temperature_w_per_m_k": {"100 K": 0.514, "150 K": 0.828, "200 K": 1.06, "250 K": 1.23, "300 K": 1.34, "400 K": 1.49, "500 K": 1.58, "600 K": 1.63}, "notes_on_the_results": {"cautions": ["In this cell, halving or doubling the Gaussian changes the value at 100 K by 20%."]}}, "run_times": ["r²SCAN+rVV10 relaxation, perturbation theory and Allen–Feldman sums in our DFT code (98 atoms): 456 s on 16 vCPUs (AMD EPYC)."]}